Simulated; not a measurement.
{"formula": "LuPt2Si2", "space_group": "P4/nmm", "property": "phonon-limited electrical resistivity", "method": {"name": "An attempt at harmonic phonons and their coupling to the electrons by linear response in PBEsol, with spin–orbit coupling, and then at the Boltzmann equation, whose result our own script scales to the converged plasma energy", "program": "dft"}, "notes": ["The second relaxation has no spin–orbit coupling.", "It's in PBEsol since we don't run r²SCAN's linear response with spin–orbit coupling."], "caution": "Some of these results are doubtful; see the notes after them.", "values": {"resistivity_300K_microohm_cm": null}, "structure": {"origin_choice": 2, "cell": {"a": 4.091, "c": 10}, "sites": [["Lu", "2c", 0.25, 0.25, 0.2489], ["Pt", "2a", 0.75, 0.25, 0], ["Pt", "2c", 0.25, 0.25, 0.6279], ["Si", "2b", 0.75, 0.25, 0.5], ["Si", "2c", 0.25, 0.25, 0.8632]], "relaxed_in": "r²SCAN", "starting_structure": "a calculated one from the Open Quantum Materials Database"}, "ground_state": {"method": "r²SCAN", "program": "dft", "energy_above_hull_meV_per_atom": 0, "magnetic_order": "none"}, "notes_on_the_results": {"notes": ["No value is given. Its phonons are real at the calculated wavevectors but come out imaginary between them, as they do in a crystal that is nearly unstable, or on a mesh that is too coarse. There were 2 runs, in which the phonons' mesh, the k-points and the Fermi surface's mesh stood for supercells of the following widths. At 11, 34 and 92 Å, some phonons came out imaginary between the calculated wavevectors, and λ was 0.70. At 15, 30 and 91 Å, some phonons came out imaginary between the calculated wavevectors, and λ was 0.88. No larger mesh was tried, by our limits on a calculation's memory and time.", "The run's numbers follow all the same. They may be far off.", "The DFT code relaxed the crystal again in PBEsol, where its volume is 1.3% smaller. Linear response gave its harmonic phonons and their coupling to the electrons, with spin–orbit coupling, on a mesh that stands for a supercell 15 Å wide. The electrons' smearing of 0.4 eV, with which the phonons were calculated, can hide a weak charge-density wave. For the sums over the Fermi surface, the phonons and their coupling were interpolated onto a much denser mesh.", "By the Boltzmann equation, phonons give a perfect crystal 51.2 μΩ cm at 300 K, as the inverse of its mean conductivity. It is 44.5 in the plane of a and b, and 73.4 along c.", "Carriers, in PBEsol: a plasma energy of 4.27 eV, 0.53 states per eV per atom at the Fermi level, and a root mean square speed of 0.47 × 10⁶ m/s. The plasma energy is a root mean square over directions. It is 4.66 in the plane of a and b, and 3.36 along c. The density of states is averaged over much less than 0.1 eV, and a mean over that range differs from it.", "Scattering: λ = 0.88, and λ_tr = 0.88 with each collision counted by how much it turns the current. Half of λ_tr comes from phonons under 8.9 meV. The lifetime, by Drude's formula, is 5.24 fs.", "In μΩ cm, the resistivity is 1207 λ_tr over the square of the plasma energy in eV, times 0.97 for how fully 300 K excites the phonons, and times 0.91 for the rest: the current favours the states that scatter least, and the bands change within kT of the Fermi level. With only the temperature and the phonons' excitation changed, as in Ziman's formula, it rises by 0.354% per K at 300 K, and falls to 10.4 μΩ cm at 77 K, where that formula errs high. Half of the resistivity at 77 K comes from phonons under 7.8 meV.", "The mean free path, weighted by the current, is 3.31 nm. A square wire 8 nm wide along a, the best of three directions at right angles, would have 58.0 μΩ cm, if its walls scatter every electron diffusely. Wires in other directions may differ: in our two tests on cubic metals, they gave up to 7% more in NiAl, and about twice as much in ReO₃.", "By Drude's formula, the resistivity is scaled from the plasma energy on the Fermi surface's mesh to the converged one. The mean free path isn't scaled, and its change with the mesh isn't given. With an eighth of the points on the mesh for the Fermi surface, the resistivity comes out 1% higher, and changes by up to 4% along single directions, and the wire's differs by under 1%. The full mesh's density of states is within 3% of the converged one. These numbers are from the run at 15, 30 and 91 Å. At q = (0, 0, 0.5), q = (0.5, 0, 0.5) and q = (0.5, 0.5, 0.5) in the reciprocal axes of the cell that is given, where a distortion would double the primitive cell, the phonons are merely interpolated, so an instability there could be missed. The usual correction of the interpolated phonons, from a finer mesh of k-points, couldn't be had, so they are interpolated plainly, which can put λ a fifth or more off."], "on_the_method": {"known_error": "In our tests on 16 heavy metals it gave 0.6 to 1.3 times the measured resistivities, and typically 0.85 times. Those runs had passed the checks that this one failed."}}, "run_times": {"this_property": ["PBEsol single point, 2 runs (10 atoms): 9 s (64 k-points) and 22 s (576 k-points) on 4 vCPUs (Intel Xeon).", "PBEsol relaxation (10 atoms, 256 k-points, 6 steps): 28 s on 4 vCPUs (Intel Xeon).", "PBEsol+SOC DFPT electron–phonon coupling with its ground state, Boltzmann resistivity and Eliashberg equations, 2 runs (10 atoms): 2.7 h (128 k-points, 16-point q-mesh, 3,456-point fine k- and q-mesh) and 2.7 h (216 k-points, 8-point q-mesh, 4,096-point fine k- and q-mesh) on 60 vCPUs (Intel Xeon).", "Together these used 323 vCPU-hours."]}}